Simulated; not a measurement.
{"title": "Diffusion of Zn through WC, by W vacancies", "series": ["Guests in WC, on the W site", "Zn in conducting carbides, on a metal's site"], "method": "Plane-wave PAW DFT in our DFT code, in a neutral periodic cell of the ideal crystal, of fixed size, at 0 K, with no zero-point energy or spin–orbit coupling. The learned potential PET-OMat-S 1.0 proposed starting structures, and gives none of the values. r²SCAN relaxed them with quicker settings: a 2×2×2 k-mesh, a smearing of 0.2 eV, coarser grids, larger cores for a host's late metals, and plane waves that fade out around 390 eV. r²SCAN's energies are single points at those structures, on a 6×6×6 mesh (interpolated from a coarser one) with that cutoff at 390 eV and a search for lower electronic and magnetic states, and are extrapolated from a smearing of 0.1 eV to none. PBEsol, RPBE and optB86b-vdW gave single points on the coarse mesh, with spin only where r²SCAN has moments and with those structures stretched to each one's own lattice, and take r²SCAN's correction for the mesh.", "search": "The potential found 27 forms and tried 166 paths between them. r²SCAN then made 16 relaxations, screened the saddles that could matter by single points, and made 6 climbing-image elastic bands, from bent starts. No saddle's vibrations were calculated. The search allows one vacancy, within 5.2 Å of the guest, and at most one host atom on a wrong site, so it leaves out clusters of vacancies. This is diffusion through the perfect lattice, while in a real film grain boundaries are often much faster.", "definitions": "The migration barrier is the highest saddle of the lowest path found on which the guest can travel without end, over the defect's lowest form. The pair has to travel as a whole, so the vacancy must also get round the guest, or leave it and come back. A binding energy is positive where the two attract. The activation energies are the highest saddle over the lone guest on its site, with and without the cost of making the vacancy, and hold at low temperature while few guests are paired. But where a vacancy costs less than the binding energy, most guests on these sites are paired in equilibrium, so the one with equilibrium vacancies counts from the pair, and equals the migration barrier. Clusters aren't allowed for. A guest that prefers another sort of site has to pay that difference too. A removed host atom goes to a reservoir at either of two limits. Each is where the host meets that pure element (body-centred cubic W; diamond) or, if that comes first, where the other element's vacancies cost nothing. Each method has its own limits, which are named as in r²SCAN. These are outer bounds, which ignore antisites, the host's other compounds and any that the guest would form. A relaxation volume is by how much the defect would swell the crystal at a fixed shape (which the bulk modulus also assumes), and directions are on the conventional cell's three axes.", "known_errors": "Against measurements, the main method's activation energies with equilibrium vacancies, taken at a pure element's chemical potential or midway between the two and not at these records' narrower limits, were 51% off on average (2.25 eV, and at worst 101% too high, for Mo in MoSi₂) for 10 cases in TiC, ZrC, NbC, NiAl, MoSi₂, TiSi₂, CoSi₂ and TiN, and 9 were too high. That misses our mark for the values. The other functionals erred alike. The cell's size and the search's limits explain a part. The rest, which wasn't tested, is probably that real samples are off stoichiometry, and diffuse by clusters of defects or along boundaries. So diffusion in a real film may be many decades faster. The barrier wasn't checked apart from the other terms. In tests, a final mesh 1.6 times as dense moved 9 barriers by 0.01 eV on average (0.4% of their size, and 0.03 eV at most), and 21 vacancies' formation energies by 0.03 eV on average (1.4% of their size, and 0.13 eV at most). Cells of twice the size moved 14 barriers by 0.09 eV on average (3.0% of their size, and 0.39 eV at most), and 12 vacancies' formation energies by 0.07 eV on average (2.3% of their size, and 0.29 eV at most). VASP in our DFT code's place moved 7 barriers by 0.01 eV on average (0.3% of their size, and 0.02 eV at most), and 4 vacancies' formation energies by 0.01 eV on average (0.3% of their size, and 0.02 eV at most). The search can miss a lower path or form. Of 53 routes that a test searched again, twice as hard and with other potentials, 4 ended with a saddle or a resting form over 0.1 eV lower, and 2 with one that much higher, by up to 23% of the barrier. Binding energies are less sure in proportion. The denser mesh moved 7 of them by 0.03 eV on average (9% of their size, and 0.06 eV at most), and the larger cells moved 10 by 0.04 eV (10%, and 0.14 eV at most).", "host": {"name": "WC", "structure": "WC type", "space_group": "P-6m2 (187)", "r²SCAN lattice constants, Å": [2.913, 2.913, 2.836], "r²SCAN bulk modulus, GPa": 404, "supercell": "128 sites, at least 11.34 Å from their images", "formation energy, eV per atom": {"r²SCAN": -0.23, "PBEsol": -0.25, "RPBE": -0.2, "optB86b-vdW": -0.25}, "r²SCAN mean Bader charges, e": {"W": 1.49, "C": -1.49}, "r²SCAN chemical potentials, in eV from the pure elements'": {"W-rich": {"W": 0.0, "C": -0.46}, "C-rich": {"W": -0.46, "C": 0.0}}}, "values": {"migration barrier, eV": {"r²SCAN": 3.11, "PBEsol": 3.31, "RPBE": 3.08, "optB86b-vdW": 3.22}, "vacancy's formation energy, eV": {"against pure W": {"r²SCAN": 6.5, "PBEsol": 6.75, "RPBE": 6.06, "optB86b-vdW": 6.54}, "W-rich": {"r²SCAN": 6.5, "PBEsol": 6.75, "RPBE": 6.06, "optB86b-vdW": 6.54}, "C-rich": {"r²SCAN": 6.04, "PBEsol": 6.26, "RPBE": 5.66, "optB86b-vdW": 6.05}}, "activation energy with equilibrium vacancies, eV": {"W-rich": {"r²SCAN": 9.0, "PBEsol": 9.47, "RPBE": 8.56, "optB86b-vdW": 9.16}, "C-rich": {"r²SCAN": 8.53, "PBEsol": 8.98, "RPBE": 8.15, "optB86b-vdW": 8.67}}, "binding energy of the lowest pair, eV": {"r²SCAN": 0.62, "PBEsol": 0.59, "RPBE": 0.58, "optB86b-vdW": 0.6}, "activation energy at a fixed concentration of vacancies, eV": {"r²SCAN": 2.49, "PBEsol": 2.72, "RPBE": 2.49, "optB86b-vdW": 2.62}, "r²SCAN binding energy of a pair 5.05 Å apart, partly with the quicker settings, eV": 0.13, "the path's highest hop that moves the guest": {"in which": "the guest moves 2.84 Å", "its top over the lowest pair, eV": {"r²SCAN": 1.18, "PBEsol": 1.21, "RPBE": 1.14, "optB86b-vdW": 1.17}}, "directions": "That barrier is for travel within the (0 0 1) plane or any equivalent. A vacancy that goes further than 5.2 Å from the guest wasn't tried, and might open more directions at that barrier.", "migration barrier in all three dimensions (an upper bound), eV": {"r²SCAN": 4.3, "PBEsol": 4.27, "RPBE": 4.06, "optB86b-vdW": 4.16}, "agreement": "r²SCAN, PBEsol, RPBE and optB86b-vdW put the migration barrier from 3.08 to 3.31 eV, a spread of 7% of r²SCAN's value."}, "rates": {"about": "Each is log₁₀ of a rate in s⁻¹, as ν exp(−E/kT) with that functional's energy. ν is 3.3 THz, the frequency in a sine-shaped well of the limiting hop's r²SCAN height, length and mass. That leaves out the entropy and the number of equivalent hops, which can add two or more decades, and an error of 0.1 eV is 0.75 decades at 400 °C.", "one pair's passages over the highest saddle": {"100 °C": {"r²SCAN": -29.5, "PBEsol": -32.2, "RPBE": -29.0, "optB86b-vdW": -31.0}, "400 °C": {"r²SCAN": -10.8, "PBEsol": -12.3, "RPBE": -10.5, "optB86b-vdW": -11.6}, "800 °C": {"r²SCAN": -2.1, "PBEsol": -3.0, "RPBE": -1.9, "optB86b-vdW": -2.6}}}, "the lowest form, in r²SCAN": {"form": "The guest is on a site of W, 0.07 Å from its centre. Empty site: W (2.9 Å from the guest).", "guest's nearest atoms' distances, Å": {"C": [2.23, 2.23, 2.32, 2.32, 2.34, 2.34], "W": [2.77, 2.78, 2.78, 2.9]}, "guest's Bader charge, e": 0.83, "guest's Bader volume, Å³": 9.8, "guest's moment, μB": 0.0, "relaxation volume, Å³": -2.0, "atoms around the guest (x y z from it, Å)": "C 1.42 -0.85 1.49; C 1.42 -0.86 -1.49; C -1.59 -0.84 1.46; C -1.59 -0.84 -1.46; C -0.03 1.83 -1.46; C -0.03 1.83 1.46; W 1.42 -2.38 0.00; W -0.04 0.05 2.78; W -0.04 0.05 -2.78; W -1.51 -2.47 0.00; W 1.44 2.58 0.00; W -2.95 0.03 0.00; W -1.48 2.58 0.00"}, "the highest saddle, in r²SCAN": {"on a hop in which": "an atom of W moves 2.76 Å", "that atom's nearest atoms' distances, Å": {"C": [1.93, 1.93, 2.46, 2.46, 2.5, 2.5], "W": [2.48]}, "guest's nearest atoms' distances, Å": {"C": [2.27, 2.27, 2.27, 2.27, 2.29, 2.29], "W": [2.81, 2.81, 2.84, 2.84, 2.87, 2.93, 2.93]}, "guest's Bader charge, e": 0.86, "guest's Bader volume, Å³": 9.7, "guest's moment, μB": 0.0, "relaxation volume, Å³": 0.9, "atoms around the guest (x y z from it, Å)": "C 0.09 1.73 1.46; C 0.09 1.73 -1.46; C -1.46 -0.94 1.46; C -1.46 -0.94 -1.46; C 1.47 -0.85 1.54; C 1.47 -0.85 -1.54; W 0.06 -0.04 2.81; W 0.06 -0.04 -2.81; W -1.36 2.49 0.00; W -2.84 -0.07 0.00; W 2.47 -1.46 0.00; W 1.56 2.47 0.00; W -1.36 -2.59 0.00"}, "path": {"about": "Energies here are r²SCAN's with the quicker settings, over form A, which is the lowest with the final ones. These hops can be repeated without end, and each round advances the guest by 2.52 Å along [1 -1 0] on average.", "forms": {"A": {"energy, eV": 0.0, "form": "The guest is on a site of W, 0.07 Å from its centre. Empty site: W (2.9 Å from the guest)."}, "B": {"energy, eV": 2.91, "form": "The guest is on a site of W, 0.43 Å from its centre. Empty or shared sites: W (3.3 Å from the guest), W (3.3 Å from the guest). An atom of W (2.5 Å from the guest) lies off the sites, 1.96 Å from an atom of C."}}, "hops": [{"from": "A", "to": "B", "in which": "an atom of W moves 1.54 Å", "top, eV": 3.06}, {"from": "B", "to": "A", "in which": "an atom of W moves 1.54 Å", "top, eV": 3.06}, {"from": "A", "to": "A", "in which": "an atom of W moves 2.76 Å", "top, eV": 3.1}, {"from": "A", "to": "A", "in which": "the guest moves 2.84 Å", "top, eV": 1.18}]}, "run_times": ["r²SCAN relaxation of the perfect supercell, in our DFT code (128 atoms): 47 s on 16 vCPUs (AMD EPYC).", "r²SCAN single points at the full cutoff, on the fine mesh with a search for lower electronic states, and on the coarse mesh, in our DFT code, 8 runs (127 to 128 atoms): 577 to 1,365 s each on 16 vCPUs (AMD EPYC, Intel Xeon).", "single points in PBEsol, RPBE, optB86b-vdW, in our DFT code, 4 runs (127 to 128 atoms): 96 to 746 s each on 8 vCPUs (AMD EPYC).", "relaxations of a reference crystal or molecule in each functional, in our DFT code, 8 runs (1 to 8 atoms): 4 to 17 s each on 8 vCPUs (AMD EPYC).", "a search for forms and paths with the learned potential PET-OMat-S 1.0, which only proposes structures (127 atoms): 1,843 s on 8 vCPUs (AMD EPYC).", "a stretch of the search for the lowest path, which is many r²SCAN relaxations and elastic bands, in our DFT code, 2 runs (127 atoms): 46 to 2,856 s each on 16 vCPUs (AMD EPYC).", "a search for single sites' forms with the learned potential PET-OMat-S 1.0, which only proposes structures, 2 runs (127 to 128 atoms): 65 to 351 s each on 4 vCPUs (AMD EPYC).", "r²SCAN relaxations of one site, in our DFT code, 2 runs (127 to 128 atoms): 47 to 255 s each on 8 vCPUs (AMD EPYC, Intel Xeon)."]}